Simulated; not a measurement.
{"formula": "ZnO", "space_group": "P6_3mc", "property": "band gap", "method": {"name": "HSE06, without phonons or spin–orbit coupling, but for the values that name the coupling", "program": "dft", "known_error": "In our tests on 31 oxides and halides of Zn, Cd, Ga, In, Ge, Sn or Sb, HSE06's gap was nearly always narrower than the measured one, by 0.55 eV on average."}, "notes": ["The remaining notes are on the crystal's structure and ground state.", "A crystal with this formula and space group has been made, but this one began from another, predicted structure, and needn't have the same arrangement of atoms."], "values": {"band_gap_eV": 2.44, "gap_type": "direct", "valence_top_at": "Γ", "conduction_bottom_at": "Γ", "least_direct_gap_eV": 2.44, "band_gap_with_spin_orbit_eV": 2.42}, "measured": ["Measured on ZnO (phase not stated): band gap 3.4 eV (bulk, experimental value).", "Measured on ZnO (wurtzite, P63mc): band gap 3.2 eV.", "Measured on ZnO (wurtzite, P63mc): band gap 3.37 eV.", "Measured on ZnO (wurtzite, P63mc): band gap 3.37 eV (bulk).", "Measured on ZnO (wurtzite, P63mc): band gap 3.4 eV (300 K)."], "structure": {"cell": {"a": 3.224, "c": 15.732}, "sites": [["Zn", "2a", 0, 0, 0], ["Zn", "2b", "1/3", "2/3", 0.1665], ["Zn", "2b", "1/3", "2/3", 0.8333], ["O", "2a", 0, 0, 0.1252], ["O", "2b", "1/3", "2/3", 0.292], ["O", "2b", "1/3", "2/3", 0.9588]], "relaxed_in": "r²SCAN", "starting_structure": "a calculated one from the Open Quantum Materials Database"}, "ground_state": {"method": "r²SCAN", "program": "dft", "energy_above_hull_meV_per_atom": 6, "band_gap_eV": 1.16, "magnetic_order": "none"}, "notes_on_the_results": {"notes": ["The gap with spin–orbit coupling is HSE06's, less the 0.02 eV that the coupling takes from the gap in r²SCAN on this structure.", "The remaining notes are on the crystal's structure and ground state.", "The crystal lies 6 meV per atom above another structure of this formula, a measured one (COD 2300450) in space group P6_3mc too but with its atoms arranged differently."]}, "run_times": {"this_property": ["HSE06 single point (12 atoms, 162 k-points): 12 s on 16 vCPUs (AMD EPYC).", "r²SCAN+SOC single point with band energies (12 atoms, 98 k-points, with a search for the band edges over many further k-points): 17 s on 16 vCPUs (AMD EPYC).", "Together these used 7.7 vCPU-minutes.", "Of these, the runs added for a study of the band edges with spin–orbit coupling (methods run: r²SCAN+SOC) used 4.5 vCPU-minutes.", "A calculation may also rest on runs that weren't added for it."]}}